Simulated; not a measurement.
{"material": "amorphous Lu₀.₈Si₀.₂O₁.₆ on 4H-SiC", "family": "amorphous insulators on GaN and silicon carbide", "design": {"channel": "4H-SiC", "host": "Lu", "guest": "Si", "share": 0.2, "nitrogen": 0}, "what": "band alignment of amorphous Lu₀.₈Si₀.₂O₁.₆ on 4H-SiC(0001)", "method": "The line-up is the mean of 10 stacks in r²SCAN, and the insulator's edges are the median of 6 vibrating cells in dielectric-dependent PBE0. All were quenched with the learned potential PET-MAD. The channel's edges are HSE06's, with spin–orbit coupling. The code is our DFT code, but for the channel's lattice and spin–orbit shift and the permittivity, which are VASP's. The interfaces are abrupt, with no interlayer. A stack has a gap if r²SCAN gives it over 0.3 eV at its one k-point. The others are averaged in, and the barriers are unsound if they are the majority. The optical permittivity is from r²SCAN in VASP.", "check_against_measurements": {"summary": "Barriers for holes were compared with 18 photoemission values from three groups, mostly of simple oxides on GaN. A change of insulator within one group's values was 0.63 eV off, against 1.03 eV for predicting no change, but among the metal oxides alone it was hardly better than predicting no change. Barriers for electrons failed the same check (1.6 eV off, no better than no change), and oxynitrides, the interface's own dipole and the other properties are unchecked.", "properties": {"barrier for holes": {"bar": "missed, with an error in a change of 0.63 eV, where 0.5 was allowed and predicting no change gives 1.03", "least_change_taken_as_resolved": "0.65 eV"}}, "failed": {"barrier for electrons": "an error in a change of 1.63 eV, against a bar of 0.50 and 1.60 for predicting no change"}}, "known_limit": "Against 12 measured cases on GaN and SiC, ten of this method's conduction edges were within about 0.8 eV, as often high as low. MgO's was about 3 eV too low, and that of an oxide of Al and Ti 1.5 eV too high. So a change in the barrier for electrons between insulators was no better than predicting none.", "caveats": ["By our own rule, a cell is partly crystallised if its cations' strongest Bragg peak is over half a perfect crystal's. Glassy ones have 0.15 to 0.4 of it, and some lie between.", "The hybrid's gaps of these glasses can miss those of real films by about 2 eV either way. Silica's is 9.9 eV against a measured 8.9 (Afanas'ev and Stesmans, 2000), and MgO's barriers on GaN are 2.3 eV for holes and 0.1 for electrons, against a measured 1.2 and 2.8 (Supardan and colleagues, 2019)."], "percent_of_stacks_with_a_gap": 100.0, "channel_gap_ev": 3.137, "values": {"electron_barrier_ev": 0.593, "hole_barrier_ev": 2.361, "insulator_gap_ev": 6.092, "density_g_cm3": 7.93, "optical_permittivity": 3.351}, "standard_errors_of_sampling": {"electron_barrier_ev": 0.129, "hole_barrier_ev": 0.118, "insulator_gap_ev": 0.13, "density_g_cm3": 0.054, "optical_permittivity": 0.019}, "partly_crystallised_but_counted_with_the_rest": {"stacks": "0 of 10", "cells_of_the_glass": "0 of 6"}, "definitions": "The barrier for holes is the channel's valence edge less the insulator's, and that for electrons is the insulator's conduction edge less the channel's. By our own rule, the glass's valence edge passes over one filled level for every 20 anions, which in oxides usually puts it 0.2 to 0.7 eV under the highest, and with nitrogen can put it further. Its conduction edge passes over up to as many empty levels that are spread over fewer than ten atoms.", "run_times": ["r²SCAN and HSE06 on the channel's crystal in our DFT code (8 atoms): 8 s on 16 vCPUs (Intel Xeon).", "melt, quench and vibrations of the glass with PET-MAD, 6 runs (104 atoms): 1,004 to 2,505 s each on 4 vCPUs (AMD EPYC, Intel Xeon).", "r²SCAN relaxation of the glass in our DFT code, 6 runs (104 atoms): 158 to 762 s each on 16 vCPUs (AMD EPYC, Intel Xeon).", "levels of the glass in our DFT code, once with HSE06 and twice with dielectric-dependent PBE0, 6 runs (104 atoms): 435 to 1,070 s each on 16 vCPUs (AMD EPYC, Intel Xeon).", "melt and quench of the insulator on the channel with PET-MAD, 10 runs (271 atoms): 732 to 2,249 s each on 16 vCPUs (AMD EPYC, Intel Xeon).", "r²SCAN relaxation of the stack in our DFT code, 10 runs (367 atoms): 193 to 466 s each on 16 vCPUs (AMD EPYC, Intel Xeon)."]}